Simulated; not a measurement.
{"formula": "NaB(OH)4", "space_group": "P2_1/c", "property": "lattice thermal conductivity", "of": {"temperature_K": 300}, "method": {"name": "the phonons' Boltzmann equation with three-phonon, four-phonon and isotope scattering, and wave-like tunnelling between branches, on forces from r²SCAN+rVV10", "program": "The DFT code, phono3py 4.13 and FourPhonon 1.3, with our own scripts for the force constants", "known_error": "In our tests near 300 K, some in PBEsol, crystals that were too anharmonic for this method or had imaginary modes came out at 0.3 to 4 times the measured value."}, "notes": ["An element's sites are numbered in the order in which the structure lists them.", "Wavevectors q are in the reciprocal axes of the conventional cell.", "The remaining notes are on the crystal's structure and ground state.", "The gap in r²SCAN+rVV10 is typically 20 to 30% too narrow, by our tests."], "caution": "Some of these results are doubtful; see the notes after them.", "structure": {"cell": {"a": 6.071, "b": 10.297, "c": 5.808, "beta": 112.44}, "sites": [["Na", "4e", 0.2438, 0.0205, 0.2521], ["H", "4e", -0.0255, 0.621, 0.9204], ["H", "4e", 0.1349, 0.6903, 0.4295], ["H", "4e", 0.3872, 0.0919, 0.8506], ["H", "4e", 0.489, 0.7521, 0.3599], ["B", "4e", 0.2763, 0.5918, 0.2244], ["O", "4e", 0.1422, 0.5983, 0.3858], ["O", "4e", 0.1421, 0.6458, 0.9747], ["O", "4e", 0.3323, 0.0457, 0.6909], ["O", "4e", 0.4917, 0.161, 0.1657]], "relaxed_in": "r²SCAN+rVV10", "starting_structure": "a measured one from the Crystallography Open Database"}, "values": {"conductivity_W_per_m_K": null}, "ground_state": {"method": "r²SCAN+rVV10", "program": "dft", "energy_above_hull_meV_per_atom": 0, "magnetic_order": "none"}, "notes_on_the_results": {"notes": ["The conductivity isn't settled, since the calculation gives its phonons a mean width of 14.6% of their frequencies, which is too wide for the method, whose limit is 8%. That width may be the method's error, since the crystal has stiff bonds, with phonons up to 3780 cm⁻¹, and where such bonds swing, as in a molecular ion, this method can overstate four-phonon scattering. Without four-phonon scattering, whose calculated rates are unsure once they are so high, the mean width would be 2.6%. The fitted force constants give no imaginary phonon.", "Much of the heat would pass by tunnelling between modes, which this method overestimates in a crystal of weakly bound layers, chains or molecules. The solution itself came to 2.37 W/(m K), as a mean over directions. That and the figures below may be far off, and count as no values. In our tests, crystals that were too anharmonic mostly came out at 0.4 to 0.9 times their measured conductivities, but CuI at 4 times. The force constants were fitted to the forces in 70 randomly displaced supercells, with Born charges found by perturbation theory with r²SCAN.", "By direction, the solution came to 2.26 W/(m K) along a, 2.14 along b and 2.65 along c, and its principal values are 2.14, 2.26 and 2.72. The lowest lies along b. The lowest isn't settled, since much of it is tunnelling between modes, which this method overestimates across weakly bound layers or chains.", "The heat capacity is 2.40 MJ/(m³ K). In displacements as large as classical thermal motion's, the cubic forces are 16% of the harmonic ones. The strongest bonds set that figure, which says little of a loosely held atom. Over all the modes, most of which carry little heat, the phonons' widths are on average 14.6% of their frequencies, and would be 2.6% without four-phonon scattering. Four-phonon collisions make 36% of the scattering of those that carry the heat.", "Half of the heat is carried by phonons below 52 cm⁻¹, and nine tenths below 113, in a spectrum that reaches 3780 and whose widest gap runs from 1339 to 3269. Half is carried by free paths of over 13 nm, in modes that hold 0.97% of the heat capacity. Half is carried by phonons that are faster than 2.8 km/s, and half by those that live longer than 4.0 ps. These medians follow whichever modes still carry the heat, so more scattering can raise them.", "By frequency, 29% of the heat is carried below 40 cm⁻¹, and from there, in steps of 20 cm⁻¹, the shares are 29, 23, 7, 2, 2, 2 and 1%, with 5% above 180. By branch, counted from the lowest at each wavevector, the first 6 carry 26, 21, 13, 17, 10 and 3%, and the other 114 together 10%.", "These are the 8 modes with the largest shares of the heat on this mesh of 105 wavevectors, each with its number of equivalent wavevectors, its frequency, speed and lifetime, and their joint share: branch 4 at q = (0, 0, 1/7), ×2, 47 cm⁻¹, 4.9 km/s, 8.4 ps, 4.5%; branch 1 at q = (0, 1/3, 1/7), ×4, 31 cm⁻¹, 2.8 km/s, 10 ps, 4.0%; branch 1 at q = (0, 0, 1/7), ×2, 24 cm⁻¹, 2.9 km/s, 21 ps, 4.0%; branch 4 at q = (0, 1/3, 0), ×2, 52 cm⁻¹, 4.4 km/s, 5.7 ps, 3.6%; branch 2 at q = (1/5, 1/3, 0), ×4, 47 cm⁻¹, 2.8 km/s, 9.4 ps, 3.6%; branch 2 at q = (0, 0, 1/7), ×2, 29 cm⁻¹, 3.2 km/s, 15 ps, 3.2%; branch 2 at q = (1/5, 0, 0), ×2, 37 cm⁻¹, 3.0 km/s, 11 ps, 3.0%; branch 3 at q = (0, 1/3, 0), ×2, 29 cm⁻¹, 2.5 km/s, 13 ps, 2.8%. The modes nearest Γ also stand for the longer waves that the mesh misses, so their shares, and those of the lowest frequencies, depend on the mesh. The four-phonon rates are sampled at random, so the lifetime and share of a mode that is scattered mostly that way can be far off.", "It would be 45% higher without four-phonon scattering, the same with one isotope of each element, and the same by relaxation times, which treat every collision as resisting the flow. Tunnelling between modes gives 35% of it, or 0.84 W/(m K), which is left out of the shares of the heat above. Our own correction for the longest sound waves, which phono3py's mesh samples poorly, gives 13% of the conductivity. In grains of 100 nm, whose walls scatter every phonon, it is 2.12 W/(m K), or 89% as much. That includes 0.84 W/(m K) of tunnelling, which was calculated again with the walls' scattering added to the modes' widths. Of the heat in those grains, tunnelling aside, half is carried below 55 cm⁻¹ and nine tenths below 131, and the lowest three branches carry 58%. Tunnelling isn't calculated again for the mean values without four-phonon scattering and with one isotope of each element, but is held at 0.84 W/(m K).", "By the fitted force constants, the lowest optical mode at Γ is 24 cm⁻¹, moving the atoms mostly along a, with 64% of its kinetic energy on O (18% on O3 and 16% on O1), 22% on Na and 11% on B; and the lowest mode of the waves that double the cell, at q = (0, 1/2, 0), is 16 cm⁻¹, moving the atoms mostly along a, with 63% of its kinetic energy on O (16% on O3 and 16% on O4), 22% on Na and 11% on B. Under 40 cm⁻¹ the fit can be off by tens of cm⁻¹, and can hide a weak instability. A mode can be low because its atoms are heavy, so these shares needn't show which atom is held most loosely.", "At 300 K its phonons are strongly damped. Heat then also shifts their frequencies, which is left out, and can change the value by a third or more. The widths and the four-phonon share may be too high, and the conductivity too low, since the crystal has stiff bonds, with phonons up to 3780 cm⁻¹, and where such bonds swing, as in a molecular ion, this method can overstate four-phonon scattering. Hydrogen's zero-point motion is large, and its effect on the force constants is left out. In our test, r²SCAN gave LiH 1.5 times its measured conductivity, and NaH 3 times a pressed pellet's.", "In its harmonic spectrum, by frozen waves, a mode at Γ or on the zone's boundary is too soft, beside the calculation's noise, to be sure of its frequency or that it's real.", "The remaining notes are on the crystal's structure and ground state.", "Its volume ends 6% smaller than in the measured structure from which it began. The calculation leaves out thermal and zero-point expansion."]}, "run_times": {"this_property": ["Drawing of randomly displaced supercells: 5 s on 4 vCPUs (AMD EPYC).", "r²SCAN+rVV10 single point, 74 runs: from 6 s (120 atoms, 2 k-points) to 29 s (200 atoms, 4 k-points) on 16 vCPUs, summing to 16 min.", "r²SCAN DFPT permittivity and Born charges with their ground state (40 atoms, 32 k-points, further k-points of its own for the field's response): 20 s on 16 vCPUs (AMD EPYC).", "phono3py and FourPhonon, phonon Boltzmann transport with three-phonon scattering and randomly sampled four-phonon processes, after a fit of force constants to given forces (40 atoms, 105 three-phonon q-points): 13 min on 16 vCPUs (AMD EPYC).", "Together these used 7.7 vCPU-hours."]}}